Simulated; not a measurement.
{"material": "amorphous SiO₂/largely crystalline HfO₂ with an oxide layer of 75% Tc and 25% Ba", "family": "dipole layers between amorphous silica and largely crystalline hafnia", "design": {"dopant": "Tc", "codopant": "Ba", "share": 25}, "added_cations_1e14_per_cm2": {"Ba": 1.81, "Tc": 5.44}, "method": "Learned potentials made this structure. NEP89 quenched the two films, and PET-MAD relaxed them, and then, with every mass set to 25 u, melted the middle of the stack at 5000 K, held it at 3200 K for 4.5 ps, cooled it to 1400 K in 9 ps and then to 100 K, and relaxed it. r²SCAN at 500 eV (PAW, Γ point, dipole correction) then relaxed it for up to 12 steps, towards 0.12 eV/Å. Atoms tagged 0 stayed where the potentials put them, and those tagged 2 moved as one body. The undoped stacks' and crystalline oxides' values were calculated beforehand in the DFT code, with the same PAW files. A threshold shift is the vacuum step of a blank, which is the same stack with a layer of HfO₂, less this stack's. In trials with Tc alone, no chain of bonds joined the silica to the hafnia in 8 of 11 cells. The shift of such a cell is that of two separate faces with the oxide between them, and not of a bonded gate stack.", "check_against_measurements": "This method missed its check: for six elements, differences between mean shifts were 0.32 V off, where 0.25 was allowed and predicting no change gives 0.44. That supports a large change's direction, and not its size. The other quantities are unchecked. No measured shift was compared for Ba. No measured shift was compared for Tc.", "limits": "There is no silicon channel, gate metal or fixed charge, and the layer was put at the interface by hand. The potentials have no explicit long-range electrostatics. PET-MAD's energies favour large dipoles more than r²SCAN's do, so it probably exaggerates differences between layers. The slab's free faces can set its gap. The melt's height is fixed by an assumed volume for each oxide, which the added thickness mostly repeats.", "note": "This is one small glass. Its step scatters from glass to glass by 0.6 to 1.2 V, depending on the layer, so only the mean of many is a prediction. A state's shares are as the DFT code divides it among the atoms, and another division would give other shares.", "zero_of_the_shifts": "The blank only adds HfO₂ to HfO₂, which should shift nothing, yet its vacuum step lies 0.26 ± 0.05 V from that of the stack with no layer, for an unknown cause. So the zero of these shifts is unsure by about that much, and those from the blank were mostly more negative than the measured ones.", "r2SCAN": {"vacuum_step_hafnia_less_silica_eV": -0.467, "slab_gap_eV": 1.203, "highest_filled_state_shares": {"O": 0.95, "Si": 0.0, "Hf": 0.05, "Tc": 0.0, "Ba": 0.0}, "lowest_empty_state_shares": {"O": 0.49, "Si": 0.01, "Hf": 0.0, "Tc": 0.49, "Ba": 0.01}, "threshold_shift_V": -0.509, "largest_force_left_eV_per_angstrom": 1.254, "dopants": {"Ba": {"effective_coordination_number": 5.37, "oxygen_bond_angstrom": 2.719, "share_of_its_oxygens_on_Si": 0.17, "share_of_its_oxygens_on_Hf": 0.0}, "Tc": {"effective_coordination_number": 3.91, "oxygen_bond_angstrom": 1.719, "share_of_its_oxygens_on_Si": 0.08, "share_of_its_oxygens_on_Hf": 0.25}}, "Si_O_Si_bridges": 46, "oxygens_on_one_Si": 4, "O_O_bonds": 0}, "structure_from_the_learned_potentials": {"cell_angstrom": [10.5, 10.5, 32.0], "elements": "O O O O O O Si O Si Si Si O O O O O Si Si Si O O O O O O Si Si Si O O O Si O O O O Si O O O O Si O O O O Si Si O O Si Si O O Si O O O O O Si Si Si Si O O O Si O O O Si O O Hf O O Hf O Hf O O O Hf O Hf O O O O Hf O Hf Hf Hf Hf O O O O O O Hf O O O Hf O Hf O O O O Hf O O Hf Hf O O O Hf O O Hf O Hf O O O Hf Hf O O O Hf Hf O O O O Hf O O Tc O O O O O O Tc Ba O O O O O O O O Ba O Tc O Tc Tc O O O Tc O O O O", "tags": "1011100110110100010100100110001000010111100100001000111100111110010101012111221222212211122121112112112221111211222212122112211221112212211122211111111111111111111111111111111", "positions_angstrom": [[7.783, 2.625, 9.873], [5.072, 6.774, 6.574], [5.73, 5.925, 9.951], [7.921, 4.403, 11.757], [1.434, 8.288, 11.93], [7.881, 7.636, 6.237], [1.552, 8.604, 6.579], [5.831, 8.427, 10.894], [4.17, 5.565, 9.873], [4.148, 9.952, 6.412], [8.238, 0.104, 11.786], [3.416, 6.738, 10.73], [2.979, 3.093, 6.481], [3.487, 2.103, 12.244], [3.766, 5.393, 8.304], [9.77, 1.144, 8.668], [4.413, 2.364, 6.712], [5.696, 8.962, 12.453], [8.202, 1.289, 9.072], [3.897, 4.154, 10.621], [1.189, 4.68, 8.063], [5.832, 3.13, 6.404], [1.796, 0.248, 12.299], [2.469, 7.542, 7.444], [9.342, 5.638, 5.516], [1.909, 6.871, 11.291], [3.387, 0.54, 11.921], [9.357, 4.074, 5.962], [6.7, 7.83, 8.428], [0.802, 9.751, 7.443], [1.042, 6.614, 9.97], [0.252, 5.694, 8.924], [4.373, 0.968, 5.864], [9.897, 6.681, 7.923], [2.63, 5.498, 5.981], [7.999, 6.879, 10.568], [3.447, 0.871, 8.866], [8.26, 1.696, 12.249], [0.648, 9.852, 10.014], [5.903, 2.807, 11.743], [0.09, 6.074, 14.704], [7.42, 2.819, 6.684], [1.883, 1.278, 8.682], [4.216, 4.278, 13.283], [0.444, 3.66, 5.874], [4.423, 2.023, 8.301], [1.805, 4.212, 6.606], [0.62, 0.262, 8.682], [7.114, 9.821, 12.606], [3.784, 10.035, 8.004], [9.432, 7.019, 6.383], [6.34, 7.835, 6.851], [4.436, 10.062, 12.632], [9.685, 4.913, 9.873], [6.556, 7.325, 9.966], [9.766, 6.092, 12.263], [8.34, 2.939, 5.276], [7.462, 1.465, 7.618], [5.406, 7.866, 13.534], [3.694, 0.397, 10.36], [4.412, 3.375, 11.931], [8.808, 5.572, 11.073], [0.358, 5.348, 13.201], [3.541, 6.37, 7.029], [8.438, 3.956, 7.36], [7.954, 0.075, 10.161], [2.795, 9.296, 5.706], [7.476, 2.902, 11.432], [5.598, 9.187, 6.286], [9.755, 10.054, 12.211], [0.24, 7.899, 5.84], [0.74, 9.708, 11.597], [7.817, 3.07, 24.706], [0.135, 4.461, 19.211], [2.284, 6.552, 22.518], [5.02, 5.176, 19.171], [7.816, 10.071, 24.706], [3.978, 1.316, 25.203], [3.768, 3.078, 21.133], [1.313, 6.565, 26.298], [7.86, 1.318, 26.663], [10.345, 6.567, 24.904], [10.344, 3.067, 24.906], [7.61, 3.08, 22.541], [2.607, 4.816, 26.674], [1.313, 3.065, 26.298], [0.905, 10.092, 21.042], [2.696, 2.377, 14.764], [8.966, 1.299, 23.084], [7.86, 4.817, 26.661], [6.567, 3.064, 26.293], [3.691, 10.061, 21.183], [9.23, 4.816, 25.19], [2.439, 3.027, 22.607], [5.029, 4.806, 21.393], [7.545, 10.06, 22.585], [0.167, 1.316, 26.719], [1.19, 4.646, 22.444], [2.929, 6.641, 17.952], [5.421, 1.315, 26.724], [10.181, 8.634, 18.928], [9.2, 3.044, 21.142], [1.313, 10.064, 26.299], [0.166, 4.817, 26.72], [2.567, 6.569, 24.717], [4.793, 1.008, 19.207], [10.079, 5.031, 21.239], [8.979, 4.885, 22.997], [5.021, 1.302, 21.356], [10.343, 10.065, 24.907], [8.853, 6.626, 21.013], [3.749, 1.326, 23.052], [5.091, 10.065, 24.911], [6.567, 6.564, 26.292], [2.608, 1.319, 26.675], [5.42, 8.314, 26.724], [4.978, 8.348, 21.453], [9.23, 1.316, 25.191], [1.181, 1.376, 22.849], [2.565, 3.07, 24.715], [7.818, 6.569, 24.705], [7.543, 6.604, 22.596], [3.643, 6.547, 21.092], [2.608, 8.318, 26.672], [3.98, 8.315, 25.201], [8.987, 8.329, 22.978], [10.229, 8.376, 21.266], [5.42, 4.815, 26.723], [7.859, 8.317, 26.66], [6.431, 8.342, 22.929], [2.305, 10.05, 22.583], [10.184, 1.207, 21.486], [0.166, 8.314, 26.72], [5.091, 3.065, 24.911], [6.465, 4.791, 22.859], [6.567, 10.064, 26.293], [9.231, 8.315, 25.19], [8.838, 3.678, 15.454], [6.476, 1.346, 22.816], [6.163, 10.038, 21.085], [5.092, 6.564, 24.909], [3.978, 4.815, 25.202], [2.565, 10.072, 24.716], [3.702, 4.808, 23.058], [4.124, 3.319, 14.91], [5.412, 6.832, 16.945], [3.682, 8.282, 23.066], [0.678, 1.848, 17.969], [6.123, 6.594, 21.161], [0.278, 3.805, 13.466], [4.17, 2.09, 16.769], [10.118, 8.873, 17.187], [3.582, 7.472, 15.091], [9.322, 5.645, 17.223], [8.8, 8.05, 16.545], [0.854, 6.647, 20.987], [1.175, 8.315, 22.774], [8.918, 10.141, 21.084], [0.851, 3.995, 16.529], [1.049, 8.314, 16.412], [9.905, 0.006, 16.693], [0.116, 1.587, 14.483], [2.776, 3.617, 18.505], [1.24, 3.122, 18.927], [4.913, 8.13, 19.276], [4.835, 0.68, 17.502], [4.56, 6.668, 18.408], [1.785, 5.872, 12.58], [3.92, 9.809, 17.011], [3.992, 4.666, 15.942], [9.991, 4.83, 15.935], [6.246, 3.083, 21.008], [5.612, 2.543, 14.763], [1.293, 2.453, 20.567], [6.419, 0.472, 16.986]]}, "structure_after_r2SCAN": {"cell_angstrom": [10.5, 10.5, 32.0], "elements": "O O O O O O Si O Si Si Si O O O O O Si Si Si O O O O O O Si Si Si O O O Si O O O O Si O O O O Si O O O O Si Si O O Si Si O O Si O O O O O Si Si Si Si O O O Si O O O Si O O Hf O O Hf O Hf O O O Hf O Hf O O O O Hf O Hf Hf Hf Hf O O O O O O Hf O O O Hf O Hf O O O O Hf O O Hf Hf O O O Hf O O Hf O Hf O O O Hf Hf O O O Hf Hf O O O O Hf O O Tc O O O O O O Tc Ba O O O O O O O O Ba O Tc O Tc Tc O O O Tc O O O O", "tags": "1011100110110100010100100110001000010111100100001000111100111110010101012111221222212211122121112112112221111211222212122112211221112212211122211111111111111111111111111111111", "positions_angstrom": [[7.834, 2.668, 9.805], [5.072, 6.774, 6.574], [5.77, 5.922, 9.931], [7.842, 4.4, 11.724], [1.455, 8.277, 11.9], [7.881, 7.636, 6.237], [1.552, 8.604, 6.579], [5.894, 8.438, 10.884], [4.206, 5.576, 9.874], [4.148, 9.952, 6.412], [8.326, 0.14, 11.773], [3.456, 6.8, 10.639], [2.979, 3.093, 6.481], [3.506, 2.15, 12.402], [3.766, 5.393, 8.304], [9.77, 1.144, 8.668], [4.413, 2.364, 6.712], [5.8, 9.008, 12.431], [8.202, 1.289, 9.072], [3.94, 4.2, 10.707], [1.189, 4.68, 8.063], [5.832, 3.13, 6.404], [1.884, 0.238, 12.318], [2.469, 7.542, 7.444], [9.342, 5.638, 5.516], [1.946, 6.896, 11.214], [3.452, 0.58, 11.953], [9.357, 4.074, 5.962], [6.7, 7.83, 8.428], [0.802, 9.751, 7.443], [1.06, 6.674, 9.894], [0.252, 5.694, 8.924], [4.373, 0.968, 5.864], [9.897, 6.681, 7.923], [2.63, 5.498, 5.981], [8.044, 6.866, 10.591], [3.447, 0.871, 8.866], [8.344, 1.731, 12.16], [0.738, 9.879, 10.018], [5.914, 2.617, 11.568], [0.386, 6.387, 14.658], [7.42, 2.819, 6.684], [1.883, 1.278, 8.682], [4.782, 4.233, 13.297], [0.444, 3.66, 5.874], [4.423, 2.023, 8.301], [1.805, 4.212, 6.606], [0.62, 0.262, 8.682], [7.183, 9.889, 12.592], [3.784, 10.035, 8.004], [9.432, 7.019, 6.383], [6.34, 7.835, 6.851], [4.53, 10.091, 12.604], [9.73, 4.919, 9.925], [6.606, 7.316, 9.972], [9.742, 5.961, 12.386], [8.34, 2.939, 5.276], [7.462, 1.465, 7.618], [5.648, 7.91, 13.541], [3.748, 0.531, 10.384], [4.518, 3.332, 11.936], [8.826, 5.546, 11.128], [0.491, 5.421, 13.264], [3.541, 6.37, 7.029], [8.438, 3.956, 7.36], [7.961, 0.081, 10.149], [2.795, 9.296, 5.706], [7.5, 2.877, 11.369], [5.598, 9.187, 6.286], [9.802, 10.023, 12.148], [0.24, 7.899, 5.84], [0.802, 9.723, 11.61], [10.202, 3.278, 24.953], [2.292, 4.764, 19.392], [4.67, 6.759, 22.749], [7.268, 5.324, 19.438], [10.201, 10.28, 24.954], [6.363, 1.525, 25.45], [6.067, 3.26, 21.327], [3.698, 6.774, 26.545], [10.246, 1.527, 26.91], [12.73, 6.776, 25.151], [12.729, 3.276, 25.153], [9.99, 3.272, 22.79], [4.993, 5.024, 26.921], [3.698, 3.274, 26.546], [3.249, 10.239, 21.306], [4.257, 2.283, 15.161], [11.349, 1.503, 23.31], [10.245, 5.026, 26.908], [8.952, 3.273, 26.54], [6.044, 10.277, 21.372], [11.615, 5.025, 25.438], [4.872, 3.247, 22.9], [7.408, 4.988, 21.629], [9.903, 10.278, 22.836], [2.552, 1.524, 26.966], [3.589, 4.781, 22.593], [5.023, 6.93, 18.552], [7.806, 1.523, 26.971], [12.26, 8.673, 19.337], [11.568, 3.256, 21.378], [3.698, 10.273, 26.546], [2.551, 5.026, 26.967], [4.952, 6.778, 24.964], [7.196, 1.431, 19.285], [12.422, 5.231, 21.512], [11.364, 5.081, 23.258], [7.384, 1.506, 21.56], [12.728, 10.274, 25.154], [11.196, 6.821, 21.3], [6.144, 1.518, 23.286], [7.476, 10.274, 25.158], [8.952, 6.773, 26.539], [4.993, 1.528, 26.922], [7.805, 8.523, 26.971], [7.355, 8.56, 21.675], [11.616, 1.525, 25.438], [3.586, 1.659, 22.908], [4.95, 3.279, 24.963], [10.203, 6.778, 24.953], [9.89, 6.8, 22.859], [5.992, 6.776, 21.285], [4.993, 8.527, 26.92], [6.365, 8.524, 25.448], [11.348, 8.541, 23.258], [12.583, 8.552, 21.594], [7.805, 5.024, 26.971], [10.244, 8.526, 26.908], [8.795, 8.556, 23.15], [4.686, 10.262, 22.804], [12.526, 1.386, 21.656], [2.551, 8.523, 26.968], [7.476, 3.274, 25.158], [8.845, 4.977, 23.103], [8.952, 10.273, 26.54], [11.616, 8.524, 25.438], [10.143, 3.929, 16.378], [8.833, 1.556, 23.038], [8.523, 10.261, 21.302], [7.477, 6.773, 25.156], [6.363, 5.024, 25.45], [4.95, 10.28, 24.964], [6.098, 5.034, 23.287], [5.437, 3.524, 14.9], [7.283, 6.897, 17.174], [6.064, 8.497, 23.281], [2.705, 2.642, 17.494], [8.472, 6.778, 21.416], [0.615, 3.968, 13.865], [6.231, 2.515, 16.898], [11.867, 9.07, 17.696], [5.038, 7.833, 15.901], [10.939, 6.214, 17.519], [10.274, 8.681, 17.324], [3.202, 6.842, 21.273], [3.566, 8.51, 23.058], [11.257, 10.331, 21.328], [2.307, 4.774, 16.115], [2.467, 8.284, 16.6], [12.022, 0.248, 17.409], [1.453, 2.021, 15.194], [4.842, 4.056, 18.602], [3.309, 3.447, 18.881], [7.298, 8.303, 19.492], [7.077, 1.173, 17.574], [6.706, 6.835, 18.78], [1.811, 5.782, 12.373], [6.23, 10.232, 17.188], [5.393, 4.931, 15.85], [11.157, 5.292, 16.15], [8.602, 3.285, 21.249], [6.946, 2.949, 14.43], [3.396, 2.322, 20.202], [8.616, 1.102, 16.889]]}, "run_times": ["melt and quench of 2 cells with the learned potential PET-MAD, 64 runs (175 atoms): 2,248 to 10,662 s each on 4 vCPUs (AMD EPYC, Intel Xeon).", "r²SCAN relaxation, 127 runs (175 atoms): 218 to 2,602 s each on 16 vCPUs (AMD EPYC, Intel Xeon).", "HSE06 single point, 2 runs (175 atoms): 895 to 1,028 s each on 16 vCPUs (AMD EPYC)."]}